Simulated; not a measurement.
{"formula": "Nb2SiSe4", "space_group": "P2_1/c", "property": "relaxed structure and formation energy", "method": {"name": "r²SCAN+rVV10", "program": "dft", "known_error": "On layered crystals in our tests, it missed measured formation enthalpies by 0.08 eV per atom and volumes by 1.9% on average. Its competing phases and elements may have used any of our builds. Put on one zero, their energies agreed within 0.13 meV per atom in nine of ten, but about one magnetic run in fifty ended in another state."}, "notes": ["A learned potential took the relaxation's first steps, and DFT finished it. No distortion of lower symmetry was looked for, except any that an order of spins or orbitals brings, so the crystal may be unstable against one.", "The hull is built from a list of measured and predicted phases of these elements, in the same method. Most of those were relaxed by a learned potential and then loosely by DFT, which in a few left the potential's cell as it was.", "In our tests the cohesive energies of 22 transition metals missed by 0.4 eV per atom on average, and a compound carries its elements' errors in proportion.", "A label such as Nb1 counts that element's sites, in the structure's order.", "The formation energy is relative to bcc Nb, diamond Si and trigonal Se.", "Our list of phases has no other structure of this formula, so none was compared."], "caution": "Some of these results are doubtful; see the notes after them.", "structure": {"cell": {"a": 5.992, "b": 7.701, "c": 13.725, "beta": 107.92}, "sites": [["Nb", "4e", 0.1473, 0.0366, 0.2497], ["Nb", "4e", 0.3527, 0.7115, 0.2501], ["Si", "4e", 0.2501, 0.126, 0.7504], ["Se", "4e", 0.0674, 0.2304, 0.8805], ["Se", "4e", 0.116, 0.7289, 0.8803], ["Se", "4e", 0.3839, 0.5225, 0.6193], ["Se", "4e", 0.4325, 0.0222, 0.6199]], "relaxed_in": "r²SCAN+rVV10", "before_relaxation": {"source": "a guess, made by putting other elements into another crystal's structure, and relaxing or resizing it with learned potentials", "space_group": "P2_1/c", "cell": {"a": 6.098, "b": 7.717, "c": 14.449, "beta": 106.71}, "sites": [["Nb", "4e", 0.1478, 0.0357, 0.2499], ["Nb", "4e", 0.3523, 0.7138, 0.2499], ["Si", "4e", 0.2501, 0.1252, 0.7502], ["Se", "4e", 0.0558, 0.2319, 0.8718], ["Se", "4e", 0.1101, 0.7314, 0.8715], ["Se", "4e", 0.3898, 0.5188, 0.6282], ["Se", "4e", 0.4441, 0.0191, 0.6284]]}}, "values": {"formation_energy_eV_per_atom": -0.899, "energy_above_hull_meV_per_atom": 0, "cohesive_energy_eV_per_atom": 5.07, "band_gap_eV": 0.23, "gap_is_direct": false, "least_direct_gap_eV": 0.38, "density_g_per_cm3": 5.84, "volume_Å3_per_atom": 21.52, "magnetic_order": "none", "dimensions_of_bonding": 2, "is_polar": false, "nearest_neighbours_Å": {"Si–Se": 2.5, "Nb–Se": 2.64}, "neighbours": {"Nb1 and Nb2": "6 Se at 2.64 to 2.77 Å, 2 Si at 2.67 to 2.69 Å and 3 Nb (1 at 2.79 and 2 at 3.28 to 3.29 Å) [distorted NbSe₆ trigonal prism]", "Si": "4 Se at 2.50 Å and 4 Nb (2 at 2.67 and 2 at 2.69 Å)", "Se1, Se2, Se3 and Se4": "1 Si at 2.50 Å and 3 Nb at 2.64 to 2.77 Å"}, "lowest_mixture_of_other_formulas": [{"formula": "Nb5Se8", "space_group": "P6_3/mmc", "share_of_atoms": 0.663, "formation_energy_eV_per_atom": -1.054, "structure_is_by_analogy": true}, {"formula": "SiSe2", "space_group": "P2_1/c", "share_of_atoms": 0.245, "formation_energy_eV_per_atom": -0.504, "structure_is_by_analogy": true}, {"formula": "NbSi2", "space_group": "P6_422", "share_of_atoms": 0.092, "formation_energy_eV_per_atom": -0.562, "structure_is_from": "the Materials Project"}], "energy_above_that_mixture_meV_per_atom": -25}, "notes_on_the_results": {"notes": ["With a gap as narrow as this crystal's, r²SCAN+rVV10 can put the wrong valley lowest, as it does in Ge.", "Through its 6 Se, each Nb shares a face with 1 Nb, and edges with 4 Nb and 3 Si. Through its 4 Se, Si shares edges with 6 Nb.", "The strongest bonds, judged by their lengths, form layers, and the shortest contact between those is Se–Se at 3.64 Å.", "The SiSe₂ in the mixture lies 15 meV per atom below a measured form, which is in space group Ibam (COD 2107125).", "No moments survive from a start with parallel spins.", "The band gap is indirect, from a point near k = (0.12, 0, 0.03) to a point near k = (0, 0.22, 0). At their nearest, the two edges' k-points lie 0.23 Å⁻¹ apart. The least direct gap lies at Γ. Here k is in the reciprocal axes of the conventional cell.", "In r²SCAN+rVV10, a gap as narrow as this crystal's is often half the real one, or less."]}, "run_times": {"relaxation_and_ground_state": ["The learned potential PET-MAD, first guess at the structure, which DFT may not use (28 atoms): 18 s on 4 vCPUs (AMD EPYC).", "r²SCAN+rVV10 single point, 4 runs (28 atoms): from 7 s (24 k-points, light settings) to 24 s (96 k-points) on 16 vCPUs (AMD EPYC), summing to 62 s.", "r²SCAN+rVV10 relaxation, 3 runs (28 atoms): from 19 s (72 k-points, 2 steps) to 25 s (30 k-points, 8 steps) on 16 vCPUs (AMD EPYC), summing to 67 s.", "r²SCAN+rVV10 single point with band energies, 3 runs (28 atoms, 40 k-points): from 17 s (bands at 15 k-points) to 32 s (bands at 24 k-points) on 16 vCPUs, summing to 81 s.", "Together these used 57 vCPU-minutes."]}}